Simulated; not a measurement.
{"material": "amorphous SiO₂/largely crystalline HfO₂ with an oxide layer of 50% Dy and 50% Sr", "family": "dipole layers between amorphous silica and largely crystalline hafnia", "design": {"dopant": "Dy", "codopant": "Sr", "share": 50}, "added_cations_1e14_per_cm2": {"Dy": 3.63, "Sr": 3.63}, "method": "Learned potentials made this structure. NEP89 quenched the two films, and PET-MAD relaxed them, and then, with every mass set to 25 u, melted the middle of the stack at 5000 K, held it at 3200 K for 4.5 ps, cooled it to 1400 K in 9 ps and then to 100 K, and relaxed it. r²SCAN in our DFT code at 500 eV (PAW, Γ point, dipole correction) then relaxed it for up to 12 steps, towards 0.12 eV/Å. Atoms tagged 0 stayed where the potentials put them, and those tagged 2 moved as one body. The undoped stacks' and crystalline oxides' values were calculated beforehand in our DFT code, with the same PAW files. A threshold shift is the vacuum step of a blank, which is the same stack with a layer of HfO₂, less this stack's. The learned potential is poor for open 4f shells, so it melted Y in place of Dy, and only the DFT relaxation tells the two apart. There Dy is trivalent, with its 4f electrons held in the core, so their levels are left out of the gap.", "check_against_measurements": "This method missed its check: for six elements, differences between mean shifts were 0.32 V off, where 0.25 was allowed and predicting no change gives 0.44. That supports a large change's direction, and not its size. The other quantities are unchecked. Measured with Dy alone, in other stacks: about −0.25 V from a 1 nm cap, of which an unknown share reached the interface (Van Elshocht et al., Journal of Vacuum Science and Technology B 27, 209, 2009). Measured with Sr alone, in other stacks: the most negative of five caps of unknown dose (Kirsch et al., Applied Physics Letters, 2008), whose shifts were 0.25 to 0.6 V in size (Sivasubramani et al., VLSI Symposium 2007).", "limits": "There is no silicon channel, gate metal or fixed charge, and the layer was put at the interface by hand. The potentials have no explicit long-range electrostatics. PET-MAD's energies favour large dipoles more than r²SCAN's do, so it probably exaggerates differences between layers. The slab's free faces can set its gap. The melt's height is fixed by an assumed volume for each oxide, which the added thickness mostly repeats.", "note": "This is one small glass. Its step scatters from glass to glass by 0.6 to 1.2 V, depending on the layer, so only the mean of many is a prediction. A state's shares are as our DFT code divides it among the atoms, and another division would give other shares.", "caution": "Some of these results are doubtful; see the notes after them.", "zero_of_the_shifts": "The blank only adds HfO₂ to HfO₂, which should shift nothing, yet its vacuum step lies 0.26 ± 0.05 V from that of the stack with no layer, for an unknown cause. So the zero of these shifts is unsure by about that much, and those from the blank were mostly more negative than the measured ones.", "threshold_shift_of_all_cells_V": {"mean": -0.905, "standard_error": 0.085, "cells": 127, "mean_from_the_stack_with_no_layer": -0.65}, "r2SCAN": {"vacuum_step_hafnia_less_silica_eV": -0.024, "slab_gap_eV": 3.413, "highest_filled_state_shares": {"O": 0.95, "Si": 0.03, "Hf": 0.01, "Dy": 0.0, "Sr": 0.01}, "lowest_empty_state_shares": {"O": 0.59, "Si": 0.39, "Hf": 0.0, "Dy": 0.0, "Sr": 0.02}, "threshold_shift_V": -1.594, "largest_force_left_eV_per_angstrom": 3.015, "dopants": {"Dy": {"effective_coordination_number": 5.31, "oxygen_bond_angstrom": 2.234, "share_of_its_oxygens_on_Si": 0.43, "share_of_its_oxygens_on_Hf": 0.57}, "Sr": {"effective_coordination_number": 5.57, "oxygen_bond_angstrom": 2.603, "share_of_its_oxygens_on_Si": 0.71, "share_of_its_oxygens_on_Hf": 0.38}}, "Si_O_Si_bridges": 41, "oxygens_on_one_Si": 14, "O_O_bonds": 0}, "structure_from_the_learned_potentials": {"cell_angstrom": [10.5, 10.5, 30.0], "elements": "O O O O O O Si Si O Si Si O Si Si O O O Si O O O O O Si O Si O O O O O O Si O O Si Si Si O Si O O O O Si O O O Si O O Si Si Si O Si O O O Si O Si O O O Si O O O Si O O O Hf O Hf O O Hf O O O O O Hf Hf O O O O O O Hf O Hf O O O O Hf O O O O O O Hf Hf Hf Hf O O Hf O O O Hf Hf O O O Hf O O O Hf Hf Hf O Hf O O O Hf Hf O O Hf O O O O O Hf O O Dy Dy O O O Dy O Sr O Sr Sr Dy Sr O O O", "tags": "010010110101110000001111100001100101110110010101000011100010001111111111211221122212122212112112111122211112121122222122212122222121121112112111111111111111111111", "positions_angstrom": [[6.141, 8.973, 7.79], [8.704, 2.788, 13.199], [9.391, 1.949, 9.55], [10.166, 5.298, 6.744], [8.52, 3.802, 11.161], [6.963, 2.756, 8.902], [8.408, 3.241, 9.672], [9.646, 1.509, 13.004], [1.742, 6.793, 5.972], [4.651, 8.606, 10.922], [8.683, 5.002, 7.35], [9.114, 0.608, 11.691], [7.337, 3.638, 12.378], [2.365, 9.299, 13.075], [5.403, 3.307, 6.944], [3.148, 7.397, 8.148], [1.824, 9.548, 8.473], [3.17, 6.574, 6.744], [3.683, 3.306, 8.922], [4.172, 9.455, 9.539], [6.013, 9.332, 11.54], [6.45, 4.655, 17.01], [0.077, 3.693, 17.158], [2.827, 3.686, 10.34], [5.0, 7.11, 10.582], [0.199, 6.823, 6.494], [8.494, 9.266, 7.066], [4.538, 7.1, 6.015], [6.724, 8.22, 5.494], [2.627, 0.439, 13.154], [2.986, 2.963, 13.771], [7.877, 6.436, 7.128], [0.592, 8.653, 9.06], [2.075, 5.352, 13.147], [10.077, 9.801, 9.543], [9.087, 0.434, 10.079], [9.634, 4.153, 15.859], [7.198, 8.63, 12.586], [7.638, 0.006, 9.304], [6.194, 5.913, 13.863], [3.387, 8.819, 11.883], [3.407, 5.007, 6.995], [8.854, 4.558, 8.923], [4.696, 5.239, 13.813], [5.357, 8.448, 6.433], [2.897, 4.926, 15.615], [4.016, 9.436, 6.775], [0.791, 9.001, 12.692], [8.147, 7.855, 6.284], [7.968, 3.675, 6.664], [6.979, 1.038, 6.957], [7.304, 10.127, 7.777], [2.323, 1.949, 12.677], [5.208, 5.502, 10.476], [7.257, 9.461, 13.959], [4.506, 4.257, 7.911], [0.11, 7.644, 7.896], [5.345, 5.358, 8.824], [8.665, 8.479, 11.829], [3.329, 9.028, 8.223], [9.567, 7.525, 5.516], [6.842, 2.643, 7.292], [6.341, 2.415, 12.164], [9.87, 0.728, 14.378], [0.54, 7.768, 10.44], [10.261, 7.967, 11.901], [3.801, 4.83, 10.93], [3.047, 2.246, 11.221], [6.382, 4.873, 11.309], [3.165, 4.614, 14.04], [9.221, 5.756, 16.021], [10.193, 6.606, 12.727], [10.363, 3.533, 24.504], [10.345, 9.347, 18.681], [3.411, 5.08, 20.929], [10.361, 10.224, 22.978], [5.112, 9.105, 22.691], [2.125, 2.375, 18.564], [5.207, 6.392, 20.294], [5.111, 6.383, 22.492], [5.112, 3.854, 22.682], [6.859, 3.534, 24.501], [7.282, 4.743, 13.634], [8.611, 9.109, 22.686], [4.996, 1.012, 20.31], [6.861, 4.972, 22.972], [10.364, 6.34, 24.444], [10.359, 1.09, 24.455], [6.907, 0.313, 20.78], [1.61, 9.104, 22.687], [5.234, 2.487, 18.918], [4.442, 5.271, 18.712], [1.61, 7.631, 24.075], [3.302, 10.377, 20.76], [3.426, 3.674, 19.329], [8.612, 3.859, 22.689], [8.55, 0.01, 18.753], [1.627, 4.894, 19.078], [8.306, 2.74, 19.032], [7.01, 9.011, 18.996], [5.119, 1.133, 22.494], [8.611, 6.386, 22.489], [3.358, 8.78, 24.506], [6.701, 1.017, 16.552], [3.522, 7.532, 20.334], [10.27, 5.494, 20.791], [6.987, 2.751, 17.462], [1.611, 2.385, 24.08], [8.349, 6.462, 20.415], [5.111, 7.633, 24.078], [0.101, 4.122, 14.59], [10.487, 2.511, 20.354], [10.363, 4.97, 22.972], [3.362, 6.337, 24.447], [1.616, 6.381, 22.489], [10.36, 8.781, 24.502], [3.361, 10.218, 22.977], [7.594, 6.368, 17.047], [6.86, 6.34, 24.446], [6.862, 8.782, 24.504], [8.612, 1.138, 22.494], [1.69, 1.245, 20.262], [1.613, 3.852, 22.685], [8.714, 5.444, 18.662], [3.362, 3.531, 24.502], [3.362, 4.97, 22.972], [8.61, 7.636, 24.074], [5.113, 2.386, 24.076], [3.364, 1.089, 24.447], [8.763, 1.242, 20.333], [1.607, 1.131, 22.497], [8.911, 8.048, 19.35], [6.815, 5.181, 20.858], [6.862, 10.224, 22.979], [10.209, 4.081, 19.067], [10.381, 10.444, 20.713], [3.831, 7.918, 17.021], [8.612, 2.386, 24.081], [6.733, 7.873, 20.724], [1.559, 10.474, 18.64], [6.866, 1.091, 24.454], [6.25, 6.638, 15.355], [3.395, 2.354, 20.815], [1.783, 6.392, 20.375], [8.441, 3.075, 16.087], [0.69, 2.122, 12.547], [4.488, 5.916, 16.698], [3.201, 8.967, 18.782], [6.282, 7.007, 18.543], [10.268, 9.711, 16.761], [5.214, 10.0, 18.896], [0.139, 4.501, 12.372], [1.168, 7.827, 19.117], [5.128, 9.133, 15.433], [1.309, 4.064, 10.468], [5.36, 1.311, 10.53], [1.027, 6.735, 14.944], [8.356, 10.302, 15.762], [1.072, 1.499, 16.396], [6.469, 7.197, 12.892], [2.787, 8.645, 14.452], [7.472, 8.524, 16.971]]}, "structure_after_r2SCAN": {"cell_angstrom": [10.5, 10.5, 30.0], "elements": "O O O O O O Si Si O Si Si O Si Si O O O Si O O O O O Si O Si O O O O O O Si O O Si Si Si O Si O O O O Si O O O Si O O Si Si Si O Si O O O Si O Si O O O Si O O O Si O O O Hf O Hf O O Hf O O O O O Hf Hf O O O O O O Hf O Hf O O O O Hf O O O O O O Hf Hf Hf Hf O O Hf O O O Hf Hf O O O Hf O O O Hf Hf Hf O Hf O O O Hf Hf O O Hf O O O O O Hf O O Dy Dy O O O Dy O Sr O Sr Sr Dy Sr O O O", "tags": "010010110101110000001111100001100101110110010101000011100010001111111111211221122212122212112112111122211112121122222122212122222121121112112111111111111111111111", "positions_angstrom": [[6.141, 8.973, 7.79], [8.324, 2.177, 13.32], [9.391, 1.949, 9.55], [10.166, 5.298, 6.744], [8.437, 3.661, 11.246], [6.963, 2.756, 8.902], [8.402, 3.234, 9.698], [9.665, 1.292, 12.948], [1.742, 6.793, 5.972], [4.642, 8.648, 10.946], [8.683, 5.002, 7.35], [9.062, 0.455, 11.646], [7.403, 3.22, 12.52], [2.31, 9.456, 13.067], [5.403, 3.307, 6.944], [3.148, 7.397, 8.148], [1.824, 9.548, 8.473], [3.17, 6.574, 6.744], [3.683, 3.306, 8.922], [4.172, 9.455, 9.539], [6.064, 9.329, 11.423], [6.552, 4.198, 16.536], [0.41, 3.095, 16.692], [2.741, 3.721, 10.237], [4.773, 7.157, 10.489], [0.199, 6.823, 6.494], [8.494, 9.266, 7.066], [4.538, 7.1, 6.015], [6.724, 8.22, 5.494], [2.495, 0.59, 12.993], [2.777, 3.097, 13.408], [7.877, 6.436, 7.128], [0.592, 8.653, 9.06], [2.015, 5.615, 12.987], [10.077, 9.801, 9.543], [9.079, 0.421, 10.052], [9.884, 3.727, 15.546], [7.249, 8.563, 12.413], [7.638, 0.006, 9.304], [6.19, 5.712, 13.411], [3.514, 8.894, 12.073], [3.407, 5.007, 6.995], [8.854, 4.558, 8.923], [4.609, 5.183, 13.737], [5.357, 8.448, 6.433], [2.719, 4.844, 15.399], [4.016, 9.436, 6.775], [0.818, 9.049, 12.519], [8.147, 7.855, 6.284], [7.968, 3.675, 6.664], [6.979, 1.038, 6.957], [7.304, 10.127, 7.777], [2.113, 2.023, 12.423], [5.086, 5.575, 10.463], [7.411, 9.355, 13.795], [4.506, 4.257, 7.911], [0.11, 7.644, 7.896], [5.345, 5.358, 8.824], [8.673, 8.426, 11.592], [3.329, 9.028, 8.223], [9.567, 7.525, 5.516], [6.842, 2.643, 7.292], [6.052, 2.461, 11.927], [10.118, 0.442, 14.245], [0.567, 7.706, 10.39], [10.263, 7.976, 11.83], [3.715, 4.832, 10.876], [2.867, 2.225, 10.985], [6.273, 5.188, 11.416], [3.009, 4.689, 13.823], [9.516, 5.342, 15.787], [10.107, 6.705, 12.777], [10.534, 2.802, 24.008], [10.503, 8.581, 18.204], [3.61, 4.375, 20.444], [10.532, 9.492, 22.482], [5.282, 8.374, 22.195], [2.524, 1.546, 18.005], [5.352, 5.699, 19.8], [5.282, 5.652, 21.996], [5.283, 3.122, 22.186], [7.03, 2.803, 24.005], [7.269, 4.494, 13.521], [8.782, 8.377, 22.19], [5.168, 0.369, 19.823], [7.032, 4.241, 22.476], [10.534, 5.608, 23.948], [10.53, 0.359, 23.959], [7.094, -0.423, 20.236], [1.781, 8.372, 22.191], [5.477, 1.918, 18.548], [4.538, 4.653, 18.195], [1.781, 6.9, 23.579], [3.493, 9.688, 20.273], [3.626, 2.996, 18.828], [8.783, 3.127, 22.193], [8.817, -0.602, 18.19], [1.785, 4.076, 18.687], [8.491, 2.105, 18.656], [7.151, 8.386, 18.609], [5.29, 0.401, 21.998], [8.782, 5.655, 21.993], [3.529, 8.048, 24.01], [6.799, 0.674, 16.157], [3.659, 6.827, 19.892], [10.424, 4.773, 20.294], [7.138, 2.364, 17.106], [1.782, 1.653, 23.584], [8.493, 5.756, 19.939], [5.281, 6.901, 23.582], [0.04, 3.695, 14.084], [10.718, 1.77, 19.779], [10.534, 4.239, 22.476], [3.533, 5.606, 23.951], [1.786, 5.65, 21.993], [10.53, 8.05, 24.006], [3.532, 9.486, 22.481], [7.706, 5.884, 16.55], [7.031, 5.609, 23.95], [7.032, 8.05, 24.008], [8.783, 0.407, 21.998], [1.893, 0.546, 19.762], [1.784, 3.12, 22.189], [8.783, 4.734, 18.212], [3.533, 2.8, 24.006], [3.533, 4.238, 22.476], [8.781, 6.905, 23.578], [5.284, 1.655, 23.58], [3.535, 0.358, 23.951], [8.982, 0.544, 19.842], [1.778, 0.4, 22.001], [9.011, 7.346, 18.821], [6.958, 4.478, 20.356], [7.032, 9.493, 22.483], [10.302, 3.4, 18.571], [10.549, 9.712, 20.254], [3.882, 7.446, 16.519], [8.782, 1.654, 23.585], [6.901, 7.165, 20.285], [1.676, 9.74, 18.161], [7.036, 0.36, 23.958], [6.407, 6.336, 15.0], [3.552, 1.675, 20.345], [1.953, 5.631, 19.891], [8.636, 2.742, 15.873], [0.49, 2.078, 12.234], [4.63, 5.484, 16.206], [3.342, 8.288, 18.378], [6.348, 6.46, 18.052], [10.425, 8.764, 16.266], [5.345, 9.408, 18.348], [0.193, 4.72, 12.188], [1.315, 7.061, 18.617], [5.389, 8.928, 15.392], [1.236, 4.16, 10.287], [5.158, 1.317, 10.302], [1.12, 6.958, 15.097], [8.544, 9.928, 15.617], [1.598, 0.617, 15.912], [6.47, 7.174, 12.707], [2.53, 9.167, 14.647], [7.551, 8.118, 16.588]]}, "notes_on_the_results": {"known_limit": "Where our DFT code holds a lanthanide's 4f shell in the core, it uses pslibrary's PAW files with an added f projector. That projector was set by agreement with VASP, so a repeat in VASP isn't wholly independent. "}, "run_times": ["melt and quench of 2 cells with the learned potential PET-MAD, 64 runs (162 atoms): 2,756 to 5,917 s each on 4 vCPUs (AMD EPYC, Intel Xeon).", "r²SCAN relaxation in our DFT code, 128 runs (162 atoms): 117 to 657 s each on 16 vCPUs (AMD EPYC, Intel Xeon).", "HSE06 single point in our DFT code, 3 runs (162 atoms): 577 to 1,061 s each on 16 vCPUs (AMD EPYC, Intel Xeon)."]}